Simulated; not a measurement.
{"formula": "Sr3CeTh2P6", "space_group": "C2/m", "property": "Bader charges", "method": {"name": "r²SCAN+rVV10, with Bader's analysis of the density", "program": "our DFT code", "known_error": "In our tests on over 100 crystals, our DFT code's and VASP's mean charges of an element differed by 0.01 e in the median, and by about 0.3 e at most, in perchlorates, where our DFT code's match a calculation with all the electrons."}, "notes": ["A Bader charge is not an oxidation state: in a salt it's usually smaller, and in an alloy it also counts how the atoms share the space.", "Our own script averages the atoms' charges, and gives any maximum of the density on a bond between two like atoms of a non-metal or metalloid to those atoms.", "The values leave out spin–orbit coupling.", "The remaining notes are on the crystal's structure and ground state.", "r²SCAN leaves the 4f electron of trivalent Ce at the Fermi level, which can make an insulator a metal. A partly filled 4f shell has several states in r²SCAN, and a calculation can end in one that is up to 0.1 eV per atom above the lowest."], "caution": "The crystal's structure or ground state is in some doubt; see the notes after the results.", "values": {"mean_charges_e": {"Sr": 1.44, "Ce": 1.74, "Th": 2.09, "P": -1.71}, "mean_basin_volumes_Å3": {"Sr": 19.4, "Ce": 20.1, "Th": 22.4, "P": 33.7}}, "structure": {"cell": {"a": 7.339, "b": 12.713, "c": 7.398, "beta": 109.31}, "sites": [["Sr", "2a", 0, 0, 0], ["Sr", "4g", 0, 0.3332, 0], ["Ce", "2d", 0, 0.5, 0.5], ["Th", "4h", 0, 0.1666, 0.5], ["P", "4i", 0.2448, 0, 0.723], ["P", "8j", 0.2393, 0.3352, 0.7235]], "relaxed_in": "r²SCAN+rVV10", "starting_structure": "a calculated one from the Alexandria database"}, "ground_state": {"method": "r²SCAN+rVV10", "program": "our DFT code", "energy_above_hull_meV_per_atom": 1, "magnetic_order": "none"}, "notes_on_the_results": {"notes": ["The remaining notes are on the crystal's structure and ground state.", "At its size, the gap in r²SCAN+rVV10 is typically 20 to 40% too narrow, by our tests, and can be under half the real one.", "Its Ce comes out tetravalent, with no moment, which is doubtful in a compound without N, O, F or Cl: in our tests Ce was trivalent in all 30 such compounds that had a gap and a measured structure, though most of their formulas ask for that. So the real crystal, if it exists, may have moments on Ce, and then a narrower gap or none, whatever the method's usual error."]}, "run_times": {"this_property": ["Our DFT code, r²SCAN+rVV10 single point with Bader charges (12 atoms, 5×5×5 k-mesh): 15 s on 16 vCPUs (AMD EPYC)."]}}